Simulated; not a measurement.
{"formula": "AgBi2VO6", "space_group": "R3", "property": "infrared spectrum", "method": {"name": "r²SCAN, from the harmonic vibrations at Γ and the Born charges", "program": "dft", "known_error": "In our tests of r²SCAN on 200 measured infrared and Raman lines of 41 crystals, half of the frequencies were within 1.6% and nine in ten within 7%, soft ones worst, but no intensity was compared with a measurement."}, "notes": ["By symmetry, the optical modes are 9A + 9E, seen in both Raman and infrared spectra.", "Only a few kinds of bond are examined in naming a mode's motion, so it may also stretch others.", "The lines are at their harmonic, transverse frequencies. Stability away from Γ wasn't calculated. Intensities are areas, averaged over directions and for a mole of the formula as it's written. A relative one has the largest as 100. Brackets give the direction of the field that is absorbed. Only the main shares of the kinetic energy are given.", "r²SCAN can greatly overstate the polar distortion of a salt of Pb or Bi, and the frequencies and the static permittivity may then be well off.", "The values leave out spin–orbit coupling.", "The remaining notes are on the crystal's structure and ground state.", "r²SCAN puts Cu's and Ag's filled d levels too high, so such a compound's gap is typically 0.8 to 1.5 eV too narrow, and can close.", "With spin–orbit coupling a gap in r²SCAN is usually too narrow, so it needn't be nearer the real one than the gap without."], "caution": "Some of these results are doubtful; see the notes after them.", "structure": {"cell": {"a": 5.808, "c": 14.346}, "sites": [["Ag", "3a", 0, 0, 0], ["Bi", "3a", 0, 0, 0.2533], ["Bi", "3a", 0, 0, 0.75], ["V", "3a", 0, 0, 0.4692], ["O", "9b", 0.0064, 0.7453, 0.3638], ["O", "9b", 0.0592, 0.2946, 0.5225]], "relaxed_in": "r²SCAN", "starting_structure": "a calculated one from the Alexandria database"}, "values": {"infrared_active_lines": 18, "strongest_line_cm-1": 618, "its_intensity_km_per_mol": 4466, "total_intensity_km_per_mol": 12623, "highest_polar_longitudinal_frequency_cm-1": 740, "lines": [{"frequency_cm-1": 47, "symmetry": "A (∥ c)", "relative_intensity": 0, "raman_active": true, "kinetic_energy": "Ag 82%"}, {"frequency_cm-1": 83, "symmetry": "E (⊥ c)", "relative_intensity": 2, "raman_active": true, "kinetic_energy": "Bi 62%, Ag 28%"}, {"frequency_cm-1": 98, "symmetry": "A (∥ c)", "relative_intensity": 0, "raman_active": true, "kinetic_energy": "Bi 84%"}, {"frequency_cm-1": 118, "symmetry": "E (⊥ c)", "relative_intensity": 7, "raman_active": true, "kinetic_energy": "Ag 37%, Bi 36%"}, {"frequency_cm-1": 135, "symmetry": "E (⊥ c)", "relative_intensity": 35, "raman_active": true, "kinetic_energy": "O 44%, Bi 29%, Ag 15%"}, {"frequency_cm-1": 173, "symmetry": "A (∥ c)", "relative_intensity": 8, "raman_active": true, "kinetic_energy": "O 90%"}, {"frequency_cm-1": 199, "symmetry": "A (∥ c)", "relative_intensity": 4, "raman_active": true, "kinetic_energy": "O 50%, Bi 32%, V 17%"}, {"frequency_cm-1": 200, "symmetry": "E (⊥ c)", "relative_intensity": 28, "raman_active": true, "kinetic_energy": "O 70%, V 21%"}, {"frequency_cm-1": 270, "symmetry": "E (⊥ c)", "relative_intensity": 18, "raman_active": true, "kinetic_energy": "O 97%"}, {"frequency_cm-1": 276, "symmetry": "A (∥ c)", "relative_intensity": 7, "raman_active": true, "kinetic_energy": "O 96%"}, {"frequency_cm-1": 359, "symmetry": "E (⊥ c)", "relative_intensity": 11, "raman_active": true, "kinetic_energy": "O 94%"}, {"frequency_cm-1": 413, "symmetry": "A (∥ c)", "relative_intensity": 23, "raman_active": true, "kinetic_energy": "V 51%, O 48%"}, {"frequency_cm-1": 430, "symmetry": "E (⊥ c)", "relative_intensity": 9, "raman_active": true, "kinetic_energy": "O 96%"}, {"frequency_cm-1": 444, "symmetry": "A (∥ c)", "relative_intensity": 0, "raman_active": true, "kinetic_energy": "O 98%"}, {"frequency_cm-1": 461, "symmetry": "E (⊥ c)", "relative_intensity": 16, "raman_active": true, "kinetic_energy": "O 97%"}, {"frequency_cm-1": 582, "symmetry": "A (∥ c)", "relative_intensity": 6, "raman_active": true, "kinetic_energy": "O 99%"}, {"frequency_cm-1": 618, "symmetry": "E (⊥ c)", "relative_intensity": 100, "raman_active": true, "kinetic_energy": "O 66%, V 33%", "motion": "stretches V–O"}, {"frequency_cm-1": 721, "symmetry": "A (∥ c)", "relative_intensity": 6, "raman_active": true, "kinetic_energy": "O 94%", "motion": "stretches V–O"}]}, "ground_state": {"method": "r²SCAN", "program": "dft", "energy_above_hull_meV_per_atom": 89, "magnetic_order": "none"}, "notes_on_the_results": {"notes": ["The Born charges, as means over directions and each element's atoms, are 1.36 for Ag, 4.67 for Bi, 5.57 for V and −2.71 for O. A line's dipole needn't follow from the mean Born charges, since their principal values run from 0.76 to 1.66 for Ag, from 3.30 to 5.65 for Bi, from 3.77 to 6.48 for V and from −4.74 to −0.99 for O.", "The stiffness against its softest strain is too small, or too uncertain, to tell whether the structure is mechanically stable.", "The remaining notes are on the crystal's structure and ground state.", "By learned potentials' estimate, a mixture with Bi₃VO₇ (from OQMD, space group P-1), which is large and not calculated here, lies about 6 meV per atom below the lowest calculated mixture of competing phases. That is too little for an estimate to count, so the energy above the hull may be too low. The estimate rests on a structure that a learned potential relaxed, and DFT didn't."]}, "run_times": {"this_property": ["r²SCAN DFPT Γ-point phonons, permittivity and Born charges with their ground state (10 atoms, 5×5×5 k-mesh, further k-points of its own for the field's response): 31 s on 16 vCPUs (Intel Xeon)."]}}